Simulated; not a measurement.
{"formula": "Mg2Co3Ga4", "space_group": "Fmmm", "property": "plasma frequency and Fermi velocity", "method": {"name": "r²SCAN", "program": "The DFT code and BoltzTraP2 26.3.1", "known_error": "In our tests on 28 metals, its plasma frequencies missed the measured ones by 13% in the median and were mostly too high, most of all in the magnets Fe and FeSn, at 1.7 and 2.6 times the measured."}, "notes": ["BoltzTraP2 interpolated the bands from 6975 irreducible k-points. The sums over the Fermi surface are at 300 K, without spin–orbit coupling. The plasma frequency is Drude's, unscreened. All electrons are taken to have one mean free path λ, which isn't calculated. Correlations that make electrons heavier are left out.", "These are the figures of the magnetic order that is given, and can change much with that order.", "The remaining notes are on the crystal's structure and ground state.", "r²SCAN puts the magnetic metals Cr, Fe and Co too low in energy beside many of their compounds, so one that has been made can seem unstable, most of all where that element is among its competing phases.", "r²SCAN can give a metal moments that are too large, or that the real one lacks, and can choose the wrong order."], "caution": "The crystal's structure or ground state is in some doubt; see the notes after the results.", "structure": {"cell": {"a": 5.09, "b": 8.416, "c": 12.391}, "sites": [["Mg", "8i", 0, 0, 0.3847], ["Co", "4a", 0, 0, 0], ["Co", "8e", 0.25, 0.25, 0], ["Ga", "16m", 0, 0.1634, 0.1671]], "relaxed_in": "r²SCAN", "starting_structure": "a calculated one from the Alexandria database"}, "values": {"plasma_frequency_eV": 3.37, "rms_fermi_velocity_1e5_m_per_s": 4.41, "resistivity_times_mean_free_path_1e-16_ohm_m2": 20.9, "lowest_plasma_frequency_eV": 2.84, "highest_plasma_frequency_eV": 4.02, "resistivity_times_mean_free_path_along_best_axis_1e-16_ohm_m2": 15.7, "resistivity_times_mean_free_path_along_worst_axis_1e-16_ohm_m2": 27.6}, "ground_state": {"method": "r²SCAN", "program": "dft", "energy_above_hull_meV_per_atom": 67, "magnetic_order": "antiferromagnetic"}, "notes_on_the_results": {"notes": ["The plasma frequency is 4.02 eV along a, 3.14 along b and 2.84 along c, with a root mean square of 3.37. On their own k-mesh, these sums have 0.33 states per eV and atom at the Fermi level.", "The resistivity times λ is 15.7 × 10⁻¹⁶ Ω m² along a, 23.0 along b and 27.6 along c, with a harmonic mean of 20.9.", "The remaining notes are on the crystal's structure and ground state.", "Against the structure on which the magnetic orders were first compared, the lowest one's relaxation strains the crystal by up to 1.8% and shifts atoms by up to 0.07 Å."]}, "run_times": {"this_property": ["r²SCAN single point with band energies, 29 runs (18 atoms, 336 k-points, spin-polarised): from 56 s (bands at 144 k-points) to 4.5 min (bands at 497 k-points) on 16 vCPUs, summing to 65 min.", "BoltzTraP2, band interpolation and Boltzmann transport, 5 runs (18 atoms, 16 bands): from 7 s (144 irreducible k-points) to 71 s (2,484 irreducible k-points) on 4 vCPUs (Intel Xeon), summing to 1.8 min.", "BoltzTraP2, band interpolation and Boltzmann transport (18 atoms, 16 bands, 6,975 irreducible k-points): 3.2 min on 32 vCPUs (AMD EPYC).", "Together these used 19 vCPU-hours."]}}